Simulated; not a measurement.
{"formula": "AuSb2O6", "space_group": "P4_2/mnm", "property": "Mössbauer parameters", "of": {"nucleus": "121Sb"}, "method": {"name": "r²SCAN", "program": "dft", "known_error": "In our tests its isomer shifts missed 16 measured ones by 0.5 mm/s on average, and its quadrupole couplings missed 83 measured ones of various elements, three of them Sb's, by 10% in the median."}, "notes": ["The parameters are for atoms at rest. Velocities are for the γ ray of 37.13 keV. The coupling is eQVzz, for the ground level's tabulated quadrupole moment Q of −543 mb (Stone, IAEA, INDC(NDS)-0833, 2021).", "The hyperfine field rests on the calculated magnetic order, leaves out its orbital and dipolar parts, and isn't given as a value. At Sb in Pd₂MnSb it was 15% too large (Phys. Rev. C 13, OSTI 7362589).", "The isomer shift is against InSb, from the density at the nucleus by a straight line that is fitted to the measured shifts of 16 sites. In our tests that line put InSb itself at +0.47 mm/s, and not at zero. How well it ranks similar crystals hasn't been tested.", "Spin–orbit coupling is left out, which can move the gradients at and beside Au and Sb. In our tests it moved some heavy elements' by next to nothing, and Bi's in Bi₂Se₃ by over half.", "The gradients are those of the magnetic state, whose order, uneven filling of the orbitals or slight distortion can give a site a gradient or an asymmetry that the structure's symmetry forbids.", "The remaining notes are on the crystal's structure and ground state.", "Without a U, r²SCAN can turn an insulating oxide or halide with moments into a metal.", "r²SCAN can give a metal moments that are too large, or that the real one lacks, and can choose the wrong order."], "structure": {"cell": {"a": 4.761, "c": 9.802}, "sites": [["Au", "2a", 0, 0, 0], ["Sb", "4e", 0, 0, 0.3317], ["O", "4f", 0.3189, 0.3189, 0], ["O", "8j", 0.2917, 0.2917, 0.3137]], "relaxed_in": "r²SCAN", "starting_structure": "a calculated one from the Alexandria database"}, "values": {"sites": {"Sb": {"isomer_shift_mm_per_s": 7.32, "quadrupole_coupling_mm_per_s": 1.93, "Vzz_1e21_V_per_m2": -4.41, "asymmetry": 0.57, "Vzz_axis": "at right angles to c (towards a neighbouring O)", "contact_hyperfine_field_T": null}}}, "ground_state": {"method": "r²SCAN", "program": "dft", "energy_above_hull_meV_per_atom": 109, "magnetic_order": "antiferromagnetic"}, "notes_on_the_results": {"notes": ["At Sb the calculation gives a contact hyperfine field of size 0.9 T.", "By Löwdin's projections, Sb's valence shell holds 1.03 s and 1.74 p electrons, of which the p orbital along the axis of Vzz holds 0.58 electrons, and the two across it 0.58 each on average. These counts move charge from anions to cations, so they compare only between sites with like neighbours, and to about 0.03 electron. In our tests an imbalance of under 0.2 electron followed the gradient poorly. In a few test crystals an s electron was worth about −19 mm/s of shift, and a p electron +1.", "The remaining notes are on the crystal's structure and ground state.", "Another structure of this formula, one built by analogy with a form of CuSb₂O₆, in space group P2_1/c, lies 13 meV per atom below the crystal."]}, "run_times": {"this_property": ["r²SCAN single point with electric field gradients, 2 runs (36 atoms, spin-polarised): 35 s (108 k-points) and 2.0 min (224 k-points) on 16 vCPUs.", "r²SCAN single point (36 atoms, 192 k-points, spin-polarised): 63 s on 16 vCPUs (AMD EPYC).", "Together these used 59 vCPU-minutes."]}}